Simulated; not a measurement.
{"formula": "Hf2Ni2Sn", "space_group": "P4/mbm", "property": "electric field gradients and quadrupole couplings", "method": {"name": "r²SCAN", "program": "our DFT code", "known_error": "In our tests on 74 crystals, 83 quadrupole couplings of various elements lay typically 10% from the measured ones, and within 25% four times in five, though small ones can be far off."}, "notes": ["The gradients are for atoms at rest. Vzz is the tensor's principal value of largest size. A coupling is the size of eQVzz/h, for the isotope's tabulated quadrupole moment Q (Stone, IAEA, INDC(NDS)-0833, 2021).", "Spin–orbit coupling is left out, which can move the gradients at and beside Hf and Sn. In our tests it moved some heavy elements' by next to nothing, and Bi's in Bi₂Se₃ by over half.", "The gradient at Ni is less sure than the known error says. In our repeats of gradients over 0.3 × 10²¹ V/m² that passed our other checks, our DFT code's and VASP's sizes differed by over a quarter at 17 of 48 sites of Ni and 12 of 44 of Ir, against 4% of all others.", "The remaining notes are on the crystal's structure and ground state.", "A real form can lie above another if it is made at high pressure or temperature. DFT can also misrank two forms, as r²SCAN puts rutile above anatase, and hcp Co above bcc."], "caution": "Some of these results are doubtful; see the notes after them.", "structure": {"cell": {"a": 7.024, "c": 3.378}, "sites": [["Hf", "4g", 0.1658, 0.6658, 0], ["Ni", "4h", 0.374, 0.874, 0.5], ["Sn", "2b", 0, 0, 0.5]], "relaxed_in": "r²SCAN", "starting_structure": "a calculated one from the Materials Project"}, "values": {"sites": {"Hf": {"Vzz_1e21_V_per_m2": 21.2, "asymmetry": 0.7, "Vzz_axis": "at right angles to c", "isotope": "177Hf", "quadrupole_coupling_size_MHz": 1725, "highest_NQR_line_MHz": 350}, "Ni": {"Vzz_1e21_V_per_m2": -3.43, "asymmetry": 0.07, "isotope": "61Ni", "quadrupole_coupling_size_MHz": 13.5, "highest_NQR_line_MHz": 6.73}, "Sn": {"Vzz_1e21_V_per_m2": 9.74, "asymmetry": 0.0}}}, "ground_state": {"method": "r²SCAN", "program": "our DFT code", "energy_above_hull_meV_per_atom": 41, "magnetic_order": "none"}, "notes_on_the_results": {"notes": ["At Ni and Sn, a coarser mesh of k-points may change the gradient by up to a quarter, or by 0.04 × 10²¹ V/m² where it is small.", "The remaining notes are on the crystal's structure and ground state.", "Another structure of this formula, one from the Materials Project in space group P4_2/mnm, lies 11 meV per atom below the crystal."]}, "run_times": {"this_property": ["Our DFT code, r²SCAN single point with electric field gradients (10 atoms, 2,352 k-points): 25 s on 16 vCPUs (AMD EPYC).", "Our DFT code, r²SCAN single point with electric field gradients (10 atoms, 1,100 k-points): 40 s on 4 vCPUs (AMD EPYC).", "Together these used 9.3 vCPU-minutes."]}}